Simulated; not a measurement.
{"material": "Hf₂Ga on AlN(10-10)", "family": "contacts to nitride semiconductors", "design": {"semiconductor": "AlN", "face": "(10-10)", "contact": "Hf2Ga"}, "name": "Hf₂Ga on AlN(10-10)", "semiconductor": "AlN", "semiconductor_face": "(10-10)", "contact": "Hf2Ga", "contact_structure": "relaxed from COD 1524524", "contact_space_group": "I4/mcm", "spin": "none, so any magnetic order is left out", "terminating_element": null, "segregated_element": null, "method": "Periodic cells of alternating semiconductor and contact, each with two interfaces and its own orientation of the contact, which takes the strain. The learned potential PET-MAD chose each cell's endings and arrangement. Our DFT code then relaxed all but the semiconductor's middle in r²SCAN (PAW, 480 eV). A barrier joins r²SCAN's Fermi level to the bulk's HSE06 band edges through the electrostatic potential in that middle, with spin–orbit coupling in the valence edge. It and the interface energy are means of the cell's two interfaces. The interface energy is against the bulk semiconductor and the strained contact, whose strain energy is the learned potential's, at the chemical potentials given, which are in the middle of any range that is left free, and against the pure element for any added atoms. That with no reservoir has each cell at the potentials that favour it least, of those that the two crystals allow. A relaxation has settled once its forces are under 0.12 eV/Å and the next step promises under 0.03 eV, or once they are under 0.35 eV/Å and two steps have gained under 0.03 eV.", "check_against_measurements": {"summary": "This method failed its comparison with measurements on such contacts. Against published electron barriers of 13 contacts on GaN and AlN, it was 1.16 eV off (root mean square), though studies of n-type and p-type layers differ by more than that among themselves. Within one study, the difference between two contacts was 1.00 eV off, which is worse than the 0.42 eV of predicting none. AlGaN₂, BN, most compounds and interface energies are unchecked. That comparison came before the search was made to favour stoichiometric faces, and a rerun of most of its cases was still worse than predicting none. The calculated gaps of GaN and AlN are 3.15 and 5.61 eV, against a measured 3.43 (Liu et al., MRS Proceedings) and 6.02 (Physical Review B 82, 075208, 2010). So these values are this method's, and aren't known to be a real contact's.", "properties": {}}, "notes": ["every interface is clean and at 0 K; the search lets the outer 3 to 4 Å of each crystal mix, which for a reactive metal can take up most or all of the contact, as that may be only 11 Å thick", "the search is short and can miss the lowest arrangement, and the barriers have no image lowering or band bending", "the k-mesh is shifted to leave out the zone's centre, so states at a band's very edge aren't sampled; a negative barrier means that the Fermi level lies in the band, and its size is rough", "VASP supplied the band edges' small steps from the k-mesh to the true extrema, and the spin–orbit shift", "in choosing the cells, any more or less N than a stoichiometric face has was priced at whichever end of the semiconductor's range of chemical potentials favours it least"], "electron_barrier_eV": 2.54, "hole_barrier_eV": 3.07, "hse06_band_gap_eV": 5.61, "interface_energy_J_per_m2": 1.61, "interface_energy_with_no_reservoir_J_per_m2": 2.04, "values_are": "means over the cells", "cells_without_a_result": 0, "barrier_standard_error_eV": 0.19, "barrier_standard_error_is": "from the 0.27 eV by which such a contact's cells usually scatter", "chemical_potentials_against_the_elements_eV": {"Al": -1.63, "N": -1.63, "Hf": -0.35, "Ga": -0.7}, "cells": [{"contact_face": "(110)", "contact_strains_percent": [-1.4, -5.6], "area_angstrom2": 46.3, "formula": "Al56Ga9Hf22N56", "electron_barrier_eV": 2.66, "hole_barrier_eV": 2.95, "interface_energy_J_per_m2": 2.02, "rough_electron_barriers_at_the_semiconductors_upper_and_lower_faces_from_the_field_in_its_middle_eV": [2.58, 2.74], "k_mesh": [6, 4, 1], "largest_force_eV_per_angstrom": 0.106, "relaxation_settled": true, "thickest_mixed_layer_angstrom": 0.0, "contact_atoms": 31, "contact_atoms_over_3.6_angstrom_from_the_semiconductors": 19, "structure_from_the_learned_potential": {"lattice_angstrom": [[0.0, 4.974, 0.0], [-9.318, 0.0, 0.0], [1.111, 1.981, 38.516]], "species": ["Ga", "Ga", "Ga", "Ga", "Hf", "Hf", "Hf", "Hf", "Hf", "Hf", "Ga", "Al", "Al", "N", "N", "Al", "N", "N", "N", "N", "Al", "Al", "Al", "N", "Al", "Al", "Al", "N", "N", "N", "N", "N", "Al", "Al", "Al", "Al", "N", "Al", "N", "Al", "N", "Al", "N", "Al", "N", "Al", "N", "Al", "N", "Al", "N", "Al", "N", "Al", "N", "Al", "N", "Al", "N", "Al", "N", "Al", "N", "Al", "N", "Al", "N", "Al", "N", "Al", "N", "Al", "N", "Al", "N", "Al", "N", "Al", "N", "Al", "N", "Al", "N", "Al", "N", "Al", "N", "Al", "N", "Al", "N", "Al", "N", "Al", "N", "Al", "Al", "Al", "N", "N", "N", "N", "Al", "N", "N", "Al", "Al", "Al", "N", "Al", "Al", "N", "N", "N", "N", "Al", "Al", "N", "Al", "Al", "Al", "N", "N", "Hf", "Hf", "Hf", "Hf", "Hf", "Hf", "Hf", "Hf", "Ga", "Ga", "Ga", "Ga", "Hf", "Hf", "Hf", "Hf", "Hf", "Hf", "Hf", "Hf"], "cartesian_positions_angstrom": [[-6.868, 4.158, -16.015], [-2.438, 1.67, -16.033], [-6.873, 1.674, -16.015], [-2.441, 4.155, -16.03], [-9.318, 2.928, -15.381], [-4.66, 0.405, -14.599], [-1.38, 0.435, -13.856], [-7.945, 0.436, -13.847], [-6.227, 2.924, -13.353], [-3.095, 2.925, -13.349], [-0.006, 2.856, -12.838], [-6.193, 5.01, -11.267], [-3.127, 5.011, -11.264], [-6.202, 3.095, -11.256], [-3.118, 3.096, -11.256], [-0.004, 5.008, -11.155], [-0.002, 3.147, -10.937], [-4.66, 0.611, -10.348], [-7.726, 0.623, -10.336], [-1.596, 0.624, -10.332], [-4.66, 2.502, -10.338], [-7.726, 2.508, -10.272], [-1.595, 2.507, -10.27], [-4.66, 3.082, -8.553], [-4.66, 4.98, -8.52], [-7.752, 4.978, -8.507], [-1.568, 4.977, -8.505], [-7.739, 3.086, -8.498], [-1.581, 3.086, -8.497], [-9.319, 0.601, -7.649], [-3.117, 0.601, -7.629], [-6.204, 0.601, -7.63], [-9.318, 2.504, -7.621], [-6.198, 2.498, -7.607], [-3.121, 2.498, -7.606], [-6.209, 0.013, -5.822], [-6.207, 3.089, -5.83], [-3.108, 0.013, -5.822], [-3.111, 3.089, -5.829], [0.0, 0.015, -5.829], [-0.0, 3.088, -5.836], [-7.765, 2.501, -4.931], [-7.765, 0.602, -4.931], [-4.659, 2.501, -4.931], [-4.659, 0.602, -4.931], [-1.553, 2.501, -4.931], [-1.553, 0.602, -4.931], [-4.659, 0.014, -3.138], [-4.659, 3.089, -3.138], [-1.553, 0.014, -3.138], [-1.553, 3.089, -3.138], [-7.765, 0.014, -3.138], [-7.765, 3.089, -3.138], [-6.212, 2.501, -2.242], [-6.212, 0.602, -2.242], [-3.106, 2.501, -2.242], [-3.106, 0.602, -2.242], [0.0, 2.501, -2.242], [0.0, 0.602, -2.242], [-3.106, 0.014, -0.448], [-3.106, 3.089, -0.448], [0.0, 0.014, -0.448], [0.0, 3.089, -0.448], [-6.212, 0.014, -0.448], [-6.212, 3.089, -0.448], [-4.659, 2.501, 0.448], [-4.659, 0.602, 0.448], [-1.553, 2.501, 0.448], [-1.553, 0.602, 0.448], [-7.765, 2.501, 0.448], [-7.765, 0.602, 0.448], [-1.553, 0.014, 2.242], [-1.553, 3.089, 2.242], [-7.765, 0.014, 2.242], [-7.765, 3.089, 2.242], [-4.659, 0.014, 2.242], [-4.659, 3.089, 2.242], [-3.106, 2.501, 3.138], [-3.106, 0.602, 3.138], [0.0, 2.501, 3.138], [0.0, 0.602, 3.138], [-6.212, 2.501, 3.138], [-6.212, 0.602, 3.138], [0.0, 0.014, 4.931], [0.0, 3.089, 4.931], [-6.212, 0.014, 4.931], [-6.212, 3.089, 4.931], [-3.106, 0.014, 4.931], [-3.106, 3.089, 4.931], [-1.547, 2.501, 5.82], [-1.548, 0.604, 5.832], [-7.766, 2.501, 5.826], [-7.765, 0.601, 5.838], [-4.663, 2.5, 5.822], [-4.663, 0.602, 5.834], [-1.536, 4.987, 7.605], [-4.669, 4.983, 7.607], [-7.765, 4.98, 7.611], [-1.532, 3.089, 7.63], [-4.675, 3.084, 7.639], [-7.772, 3.083, 7.643], [-3.102, 0.61, 8.474], [-3.096, 2.499, 8.476], [-6.223, 0.588, 8.538], [-9.302, 0.598, 8.539], [-6.23, 2.486, 8.528], [-9.314, 2.498, 8.546], [-3.093, 5.0, 10.226], [-3.084, 3.113, 10.275], [-6.242, 4.96, 10.303], [-9.275, 4.986, 10.304], [-6.264, 3.062, 10.372], [-9.305, 3.09, 10.398], [-4.645, 0.604, 11.114], [-1.549, 0.674, 11.114], [-4.652, 2.506, 11.157], [-1.573, 2.574, 11.251], [-7.748, 0.549, 11.314], [-7.787, 2.457, 11.364], [-4.665, 4.777, 12.796], [-1.43, 0.125, 12.837], [-1.724, 3.245, 13.137], [-7.937, 2.813, 13.263], [-7.768, 4.935, 13.402], [-3.53, 2.349, 13.897], [-0.366, 2.356, 14.658], [-6.674, 2.466, 15.024], [-2.234, 4.833, 15.32], [-5.097, 4.918, 15.402], [-8.175, 4.952, 16.498], [-3.56, 2.394, 16.743], [-1.155, 1.155, 17.517], [-5.956, 3.65, 17.662], [-1.122, 3.625, 17.507], [-5.943, 1.184, 17.671], [-3.537, 4.885, 18.541], [-8.223, 2.405, 18.618], [-2.092, 2.399, 19.964], [-6.766, 4.898, 20.1], [-0.344, 4.89, 20.045], [-4.973, 2.408, 20.025], [-8.213, 2.406, 21.516], [-3.54, 4.898, 21.459]]}, "structure_relaxed_in_r2scan": {"lattice_angstrom": [[0.0, 4.974, 0.0], [-9.318, 0.0, 0.0], [1.101, 2.01, 38.538]], "species": ["Ga", "Ga", "Ga", "Ga", "Hf", "Hf", "Hf", "Hf", "Hf", "Hf", "Ga", "Al", "Al", "N", "N", "Al", "N", "N", "N", "N", "Al", "Al", "Al", "N", "Al", "Al", "Al", "N", "N", "N", "N", "N", "Al", "Al", "Al", "Al", "N", "Al", "N", "Al", "N", "Al", "N", "Al", "N", "Al", "N", "Al", "N", "Al", "N", "Al", "N", "Al", "N", "Al", "N", "Al", "N", "Al", "N", "Al", "N", "Al", "N", "Al", "N", "Al", "N", "Al", "N", "Al", "N", "Al", "N", "Al", "N", "Al", "N", "Al", "N", "Al", "N", "Al", "N", "Al", "N", "Al", "N", "Al", "N", "Al", "N", "Al", "N", "Al", "Al", "Al", "N", "N", "N", "N", "Al", "N", "N", "Al", "Al", "Al", "N", "Al", "Al", "N", "N", "N", "N", "Al", "Al", "N", "Al", "Al", "Al", "N", "N", "Hf", "Hf", "Hf", "Hf", "Hf", "Hf", "Hf", "Hf", "Ga", "Ga", "Ga", "Ga", "Hf", "Hf", "Hf", "Hf", "Hf", "Hf", "Hf", "Hf"], "cartesian_positions_angstrom": [[-6.87, 4.146, -15.992], [-2.434, 1.656, -16.017], [-6.869, 1.657, -15.99], [-2.433, 4.144, -16.015], [-9.312, 2.905, -15.34], [-4.653, 0.411, -14.528], [-1.36, 0.417, -13.847], [-7.958, 0.416, -13.831], [-6.165, 2.902, -13.369], [-3.148, 2.904, -13.378], [0.002, 2.834, -12.823], [-6.182, 5.026, -11.298], [-3.136, 5.025, -11.301], [-6.207, 3.104, -11.254], [-3.111, 3.103, -11.26], [-0.004, 5.029, -11.152], [-0.002, 3.154, -10.935], [-4.659, 0.617, -10.342], [-7.717, 0.63, -10.314], [-1.605, 0.63, -10.312], [-4.658, 2.507, -10.362], [-7.723, 2.516, -10.28], [-1.597, 2.516, -10.281], [-4.659, 3.088, -8.548], [-4.659, 4.988, -8.544], [-7.747, 4.987, -8.519], [-1.573, 4.988, -8.518], [-7.739, 3.096, -8.486], [-1.58, 3.096, -8.486], [-9.318, 0.604, -7.639], [-3.12, 0.605, -7.62], [-6.198, 0.605, -7.621], [-9.318, 2.509, -7.63], [-6.196, 2.502, -7.616], [-3.123, 2.502, -7.616], [-6.209, 0.014, -5.831], [-6.206, 3.09, -5.822], [-3.109, 0.014, -5.83], [-3.111, 3.09, -5.822], [-0.0, 0.016, -5.838], [-0.0, 3.09, -5.828], [-7.765, 2.501, -4.931], [-7.765, 0.602, -4.931], [-4.659, 2.501, -4.931], [-4.659, 0.602, -4.931], [-1.553, 2.501, -4.931], [-1.553, 0.602, -4.931], [-4.659, 0.014, -3.138], [-4.659, 3.089, -3.138], [-1.553, 0.014, -3.138], [-1.553, 3.089, -3.138], [-7.765, 0.014, -3.138], [-7.765, 3.089, -3.138], [-6.212, 2.501, -2.242], [-6.212, 0.602, -2.242], [-3.106, 2.501, -2.242], [-3.106, 0.602, -2.242], [0.0, 2.501, -2.242], [0.0, 0.602, -2.242], [-3.106, 0.014, -0.448], [-3.106, 3.089, -0.448], [0.0, 0.014, -0.448], [0.0, 3.089, -0.448], [-6.212, 0.014, -0.448], [-6.212, 3.089, -0.448], [-4.659, 2.501, 0.448], [-4.659, 0.602, 0.448], [-1.553, 2.501, 0.448], [-1.553, 0.602, 0.448], [-7.765, 2.501, 0.448], [-7.765, 0.602, 0.448], [-1.553, 0.014, 2.242], [-1.553, 3.089, 2.242], [-7.765, 0.014, 2.242], [-7.765, 3.089, 2.242], [-4.659, 0.014, 2.242], [-4.659, 3.089, 2.242], [-3.106, 2.501, 3.138], [-3.106, 0.602, 3.138], [0.0, 2.501, 3.138], [0.0, 0.602, 3.138], [-6.212, 2.501, 3.138], [-6.212, 0.602, 3.138], [0.0, 0.014, 4.931], [0.0, 3.089, 4.931], [-6.212, 0.014, 4.931], [-6.212, 3.089, 4.931], [-3.106, 0.014, 4.931], [-3.106, 3.089, 4.931], [-1.547, 2.5, 5.829], [-1.548, 0.602, 5.822], [-7.766, 2.5, 5.837], [-7.766, 0.6, 5.828], [-4.664, 2.5, 5.832], [-4.662, 0.601, 5.824], [-1.538, 4.986, 7.614], [-4.671, 4.984, 7.617], [-7.768, 4.981, 7.62], [-1.534, 3.088, 7.621], [-4.676, 3.084, 7.629], [-7.771, 3.083, 7.635], [-3.102, 0.607, 8.464], [-3.099, 2.499, 8.49], [-6.226, 0.591, 8.521], [-9.307, 0.597, 8.531], [-6.229, 2.49, 8.548], [-9.313, 2.499, 8.56], [-3.1, 4.992, 10.238], [-3.088, 3.105, 10.261], [-6.252, 4.965, 10.313], [-9.28, 4.983, 10.325], [-6.258, 3.066, 10.36], [-9.305, 3.087, 10.377], [-4.651, 0.61, 11.085], [-1.56, 0.66, 11.116], [-4.652, 2.515, 11.193], [-1.572, 2.562, 11.244], [-7.758, 0.549, 11.294], [-7.782, 2.456, 11.367], [-4.719, 4.835, 12.804], [-1.449, 0.117, 12.86], [-1.672, 3.218, 13.079], [-7.882, 2.824, 13.233], [-7.795, 4.966, 13.442], [-3.49, 2.438, 13.896], [-0.368, 2.388, 14.728], [-6.722, 2.523, 15.035], [-2.205, 4.878, 15.369], [-5.069, 4.947, 15.428], [-8.191, 4.944, 16.494], [-3.551, 2.426, 16.748], [-1.154, 1.186, 17.557], [-5.946, 3.669, 17.667], [-1.137, 3.653, 17.574], [-5.941, 1.209, 17.678], [-3.547, 4.906, 18.57], [-8.216, 2.434, 18.658], [-2.095, 2.423, 20.004], [-6.749, 4.915, 20.12], [-0.35, 4.91, 20.073], [-4.984, 2.429, 20.052], [-8.22, 2.429, 21.578], [-3.552, 4.908, 21.495]]}}, {"contact_face": "(100)", "contact_strains_percent": [-5.6, -7.0], "area_angstrom2": 30.9, "formula": "Al36Ga7Hf16N37", "electron_barrier_eV": 2.42, "hole_barrier_eV": 3.19, "interface_energy_J_per_m2": 1.2, "rough_electron_barriers_at_the_semiconductors_upper_and_lower_faces_from_the_field_in_its_middle_eV": [2.51, 2.32], "k_mesh": [6, 4, 1], "largest_force_eV_per_angstrom": 0.074, "relaxation_settled": true, "thickest_mixed_layer_angstrom": 0.0, "contact_atoms": 23, "contact_atoms_over_3.6_angstrom_from_the_semiconductors": 12, "structure_from_the_learned_potential": {"lattice_angstrom": [[0.0, 4.974, 0.0], [-6.212, 0.0, 0.0], [-1.392, -0.03, 38.885]], "species": ["Ga", "Ga", "Hf", "Hf", "Ga", "Hf", "Hf", "N", "Al", "N", "Al", "N", "Al", "N", "N", "Al", "N", "Al", "N", "N", "Al", "Al", "Al", "N", "Al", "N", "Al", "N", "Al", "N", "Al", "N", "Al", "N", "Al", "N", "Al", "N", "Al", "N", "Al", "N", "Al", "N", "Al", "N", "Al", "N", "Al", "N", "Al", "N", "Al", "N", "Al", "N", "Al", "N", "Al", "N", "Al", "N", "Al", "Al", "N", "N", "N", "N", "Al", "Al", "Al", "Al", "N", "N", "N", "Al", "Al", "N", "Al", "N", "Hf", "Hf", "Hf", "Hf", "Ga", "Ga", "Hf", "Hf", "Hf", "Hf", "Ga", "Ga", "Hf", "Hf", "Hf", "Hf"], "cartesian_positions_angstrom": [[-2.496, 1.568, -15.645], [-2.493, 3.978, -15.64], [-4.768, 0.285, -14.445], [-0.228, 2.761, -13.72], [-1.659, 0.309, -13.67], [-3.422, 2.792, -13.258], [-6.142, 0.114, -11.523], [-0.011, 2.974, -11.354], [-3.1, 4.997, -11.274], [-3.144, 3.092, -11.195], [-1.573, 2.512, -10.345], [-1.574, 0.607, -10.329], [-4.674, 2.518, -10.297], [-4.588, 0.623, -10.282], [-1.552, 3.079, -8.557], [-1.552, 4.976, -8.507], [-4.672, 3.086, -8.526], [-4.649, 4.979, -8.479], [-0.002, 0.598, -7.63], [-3.098, 0.596, -7.621], [-3.104, 2.492, -7.62], [-0.009, 2.494, -7.614], [-0.001, 0.013, -5.814], [-0.002, 3.089, -5.84], [-3.103, 0.012, -5.812], [-3.106, 3.088, -5.844], [-1.553, 2.501, -4.931], [-1.553, 0.602, -4.931], [-4.659, 2.501, -4.931], [-4.659, 0.602, -4.931], [-4.659, 0.014, -3.138], [-4.659, 3.089, -3.138], [-1.553, 0.014, -3.138], [-1.553, 3.089, -3.138], [0.0, 2.501, -2.242], [0.0, 0.602, -2.242], [-3.106, 2.501, -2.242], [-3.106, 0.602, -2.242], [-3.106, 0.014, -0.448], [-3.106, 3.089, -0.448], [0.0, 0.014, -0.448], [0.0, 3.089, -0.448], [-4.659, 2.501, 0.448], [-4.659, 0.602, 0.448], [-1.553, 2.501, 0.448], [-1.553, 0.602, 0.448], [-1.553, 0.014, 2.242], [-1.553, 3.089, 2.242], [-4.659, 0.014, 2.242], [-4.659, 3.089, 2.242], [-3.106, 2.501, 3.138], [-3.106, 0.602, 3.138], [0.0, 2.501, 3.138], [0.0, 0.602, 3.138], [0.0, 0.014, 4.931], [0.0, 3.089, 4.931], [-3.106, 0.014, 4.931], [-3.106, 3.089, 4.931], [-1.553, 2.502, 5.825], [-1.553, 0.601, 5.842], [-4.659, 2.499, 5.816], [-4.659, 0.603, 5.826], [-4.656, 4.982, 7.599], [-1.551, 4.987, 7.625], [-4.66, 3.087, 7.622], [-1.553, 3.087, 7.641], [-6.191, 0.599, 8.519], [-3.121, 0.598, 8.525], [-3.115, 2.494, 8.507], [-6.204, 2.496, 8.509], [-6.17, 4.984, 10.287], [-3.13, 4.986, 10.298], [-3.144, 3.094, 10.33], [-6.194, 3.094, 10.336], [-1.534, 0.632, 11.055], [-1.558, 2.522, 11.185], [-4.678, 2.52, 11.28], [-4.657, 0.596, 11.314], [-1.549, 0.191, 12.836], [-4.69, 2.991, 13.127], [-4.611, 0.228, 13.421], [-2.782, 2.776, 14.036], [-6.042, 2.765, 14.816], [-1.587, 0.27, 15.413], [-3.934, 1.495, 16.187], [-3.902, 3.986, 16.243], [-1.631, 2.738, 17.369], [-6.006, 0.248, 17.534], [-2.982, 0.26, 18.624], [-4.8, 2.74, 18.652], [-0.776, 1.509, 19.828], [-0.782, 3.976, 19.825], [-4.803, 0.252, 20.933], [-3.01, 2.739, 20.844], [-6.228, 2.743, 22.375], [-1.742, 0.255, 22.089]]}, "structure_relaxed_in_r2scan": {"lattice_angstrom": [[0.0, 4.974, 0.0], [-6.212, 0.0, 0.0], [-1.585, -0.059, 38.862]], "species": ["Ga", "Ga", "Hf", "Hf", "Ga", "Hf", "Hf", "N", "Al", "N", "Al", "N", "Al", "N", "N", "Al", "N", "Al", "N", "N", "Al", "Al", "Al", "N", "Al", "N", "Al", "N", "Al", "N", "Al", "N", "Al", "N", "Al", "N", "Al", "N", "Al", "N", "Al", "N", "Al", "N", "Al", "N", "Al", "N", "Al", "N", "Al", "N", "Al", "N", "Al", "N", "Al", "N", "Al", "N", "Al", "N", "Al", "Al", "N", "N", "N", "N", "Al", "Al", "Al", "Al", "N", "N", "N", "Al", "Al", "N", "Al", "N", "Hf", "Hf", "Hf", "Hf", "Ga", "Ga", "Hf", "Hf", "Hf", "Hf", "Ga", "Ga", "Hf", "Hf", "Hf", "Hf"], "cartesian_positions_angstrom": [[-2.403, 1.588, -15.628], [-2.406, 3.983, -15.624], [-4.681, 0.303, -14.415], [-0.175, 2.78, -13.702], [-1.59, 0.32, -13.668], [-3.338, 2.8, -13.248], [-6.139, 0.127, -11.514], [-0.018, 3.004, -11.308], [-3.111, 5.028, -11.305], [-3.133, 3.119, -11.181], [-1.575, 2.52, -10.346], [-1.598, 0.622, -10.319], [-4.672, 2.525, -10.321], [-4.592, 0.633, -10.264], [-1.555, 3.089, -8.54], [-1.562, 4.986, -8.529], [-4.672, 3.093, -8.524], [-4.653, 4.984, -8.494], [-0.007, 0.603, -7.629], [-3.102, 0.602, -7.611], [-3.108, 2.499, -7.631], [-0.01, 2.501, -7.626], [-0.002, 0.015, -5.829], [-0.002, 3.089, -5.834], [-3.104, 0.013, -5.823], [-3.106, 3.088, -5.836], [-1.553, 2.501, -4.931], [-1.553, 0.602, -4.931], [-4.659, 2.501, -4.931], [-4.659, 0.602, -4.931], [-4.659, 0.014, -3.138], [-4.659, 3.089, -3.138], [-1.553, 0.014, -3.138], [-1.553, 3.089, -3.138], [0.0, 2.501, -2.242], [0.0, 0.602, -2.242], [-3.106, 2.501, -2.242], [-3.106, 0.602, -2.242], [-3.106, 0.014, -0.448], [-3.106, 3.089, -0.448], [0.0, 0.014, -0.448], [0.0, 3.089, -0.448], [-4.659, 2.501, 0.448], [-4.659, 0.602, 0.448], [-1.553, 2.501, 0.448], [-1.553, 0.602, 0.448], [-1.553, 0.014, 2.242], [-1.553, 3.089, 2.242], [-4.659, 0.014, 2.242], [-4.659, 3.089, 2.242], [-3.106, 2.501, 3.138], [-3.106, 0.602, 3.138], [0.0, 2.501, 3.138], [0.0, 0.602, 3.138], [0.0, 0.014, 4.931], [0.0, 3.089, 4.931], [-3.106, 0.014, 4.931], [-3.106, 3.089, 4.931], [-1.552, 2.502, 5.833], [-1.552, 0.602, 5.836], [-4.657, 2.5, 5.828], [-4.657, 0.603, 5.822], [-4.646, 4.987, 7.608], [-1.543, 4.99, 7.633], [-4.648, 3.09, 7.623], [-1.543, 3.089, 7.634], [-6.184, 0.604, 8.511], [-3.108, 0.602, 8.52], [-3.099, 2.499, 8.526], [-6.197, 2.5, 8.524], [-6.158, 4.99, 10.298], [-3.112, 4.99, 10.315], [-3.105, 3.097, 10.326], [-6.183, 3.102, 10.324], [-1.518, 0.632, 11.069], [-1.528, 2.526, 11.229], [-4.65, 2.523, 11.25], [-4.644, 0.612, 11.282], [-1.508, 0.197, 12.867], [-4.66, 3.016, 13.067], [-4.581, 0.255, 13.42], [-2.813, 2.756, 14.036], [-6.09, 2.778, 14.703], [-1.65, 0.264, 15.439], [-4.047, 1.494, 16.156], [-4.017, 3.979, 16.203], [-1.686, 2.731, 17.322], [-6.089, 0.234, 17.576], [-3.082, 0.248, 18.612], [-4.904, 2.728, 18.637], [-0.882, 1.496, 19.818], [-0.888, 3.96, 19.812], [-4.922, 0.239, 20.918], [-3.1, 2.725, 20.837], [-6.369, 2.725, 22.395], [-1.851, 0.234, 22.078]]}}], "notes_on_the_results": {"notes": ["the search could add or remove atoms at the chemical potentials given, as if from a reservoir, and the interface energy includes what that gained; had the two crystals been their only source, with pure elements left over, the same cells would give 2.04 J/m², or less if those elements reacted in turn"]}, "run_times": ["structure search with the learned potential PET-MAD, 2 runs (96 to 143 atoms): 301 to 575 s each on 16 vCPUs (AMD EPYC, Intel Xeon).", "r²SCAN relaxation in our DFT code, 2 runs (96 to 143 atoms): 160 to 436 s each on 16 vCPUs (Intel Xeon).", "r²SCAN single point in our DFT code (143 atoms): 1,196 s on 16 vCPUs (Intel Xeon).", "r²SCAN single point in our DFT code (96 atoms): 74 s on 16 vCPUs (AMD EPYC)."]}